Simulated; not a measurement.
{"formula": "SrV2O4", "space_group": "Pmmn", "property": "electric field gradients and quadrupole couplings", "method": {"name": "r²SCAN+U (U = 1 eV on V)", "program": "dft", "known_error": "In our tests on 74 crystals, none a known magnet or with a U, 83 quadrupole couplings lay typically 10% from the measured ones, but small ones can be far off, and in four salts with nearly degenerate d orbitals Fe's Mössbauer splittings were mostly 1.6 to 3 times too large."}, "notes": ["The gradients are for atoms at rest. Vzz is the tensor's principal value of largest size. A coupling is the size of eQVzz/h, for the isotope's tabulated quadrupole moment Q (Stone, IAEA, INDC(NDS)-0833, 2021). A site's number counts its element's sites in the structure's order.", "The gradients are those of the magnetic state, whose order, uneven filling of the orbitals or slight distortion can give a site a gradient or an asymmetry that the structure's symmetry forbids. Where it makes a site's atoms differ, the largest is given. An NQR line leaves out the hyperfine field of that order, which would split it.", "The remaining notes are on the crystal's structure and ground state.", "In our tests on oxides, the gap in r²SCAN with a U missed measured ones by 0.5 eV on average, and was about as often too wide as too narrow.", "r²SCAN+U can choose the wrong magnetic order, or give one to a crystal that really has none."], "caution": "Some of these results are doubtful; see the notes after them.", "values": {"sites": {"Sr1": {"Vzz_1e21_V_per_m2": -12.9, "asymmetry": 0.37, "isotope": "87Sr", "quadrupole_coupling_size_MHz": 94.8, "highest_NQR_line_MHz": 15.6}, "Sr2": {"Vzz_1e21_V_per_m2": -14.6, "asymmetry": 0.37, "isotope": "87Sr", "quadrupole_coupling_size_MHz": 107, "highest_NQR_line_MHz": 17.7}, "V1": {"Vzz_1e21_V_per_m2": -5.63, "asymmetry": 0.91, "Vzz_axis": "at 76° to its shortest bond (to O)", "isotope": "51V", "quadrupole_coupling_size_MHz": 7.07, "highest_NQR_line_MHz": 1.38}, "V2": {"Vzz_1e21_V_per_m2": 8.03, "asymmetry": 0.39, "Vzz_axis": "at 51° to its shortest bond (to O)", "isotope": "51V", "quadrupole_coupling_size_MHz": 10.1, "highest_NQR_line_MHz": 2.13}, "O1": {"Vzz_1e21_V_per_m2": -1.64, "asymmetry": 0.42, "isotope": "17O", "quadrupole_coupling_size_MHz": 1.01, "highest_NQR_line_MHz": 0.295}, "O2": {"Vzz_1e21_V_per_m2": 0.56, "asymmetry": 0.46, "isotope": "17O", "quadrupole_coupling_size_MHz": 0.346, "highest_NQR_line_MHz": 0.1}, "O3": {"Vzz_1e21_V_per_m2": -1.27, "asymmetry": 0.61, "isotope": "17O", "quadrupole_coupling_size_MHz": 0.786, "highest_NQR_line_MHz": 0.222}}}, "structure": {"origin_choice": 2, "cell": {"a": 5.91, "b": 11.706, "c": 5.219}, "sites": [["Sr", "2a", 0.25, 0.25, 0.1499], ["Sr", "2b", 0.25, 0.75, 0.4486], ["V", "4c", 0, 0, 0], ["V", "4e", 0.25, 0.0075, 0.5067], ["O", "4e", 0.25, 0.0929, 0.8407], ["O", "4e", 0.25, 0.5843, 0.1692], ["O", "8g", 0.0022, 0.5967, 0.6581]], "relaxed_in": "r²SCAN+U (U = 1 eV on V)", "starting_structure": "a guess, made by putting other elements into another crystal's structure, and relaxing or resizing it with learned potentials"}, "ground_state": {"method": "r²SCAN+U", "program": "dft", "energy_above_hull_meV_per_atom": 0, "magnetic_order": "antiferromagnetic"}, "notes_on_the_results": {"notes": ["By Löwdin's projections, V1's d orbitals hold 3.32 electrons, and dxy + dx²−y² − (dxz + dyz)/2 − dz² is −0.52, with z along the axis of Vzz; V2's d orbitals hold 3.32 electrons, and dxy + dx²−y² − (dxz + dyz)/2 − dz² is +0.56, with z along the axis of Vzz. These counts move charge from anions to cations, so they compare only between sites with like neighbours, and to about 0.03 electron. A positive imbalance makes Vzz more positive, but uneven p orbitals, which aren't counted, often outweigh it.", "Where the asymmetry is near 1, Vzz's sign and axis say little.", "The remaining notes are on the crystal's structure and ground state.", "The electrons with a U may settle in several states, and this is the lowest that a search found in this cell."]}, "run_times": {"this_property": ["r²SCAN+U single point with electric field gradients (28 atoms, 120 k-points, spin-polarised): 43 s on 16 vCPUs (AMD EPYC).", "r²SCAN+U single point (28 atoms, 120 k-points, spin-polarised): 54 s on 16 vCPUs (AMD EPYC).", "Together these used 26 vCPU-minutes."]}}